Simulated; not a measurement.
{"subject": "A step of wet etching: the Si–Si bond of SiH(OH)–Si on an edge of a ten-atom cage cut from silicon and capped with H, as on a (100) face, attacked in water by H₂O₂ with F⁻, as an oxidant, with 3 further water molecules", "context": "The cluster is a free molecule that stands for one site of silicon, with no lattice to hold it. The etchant is met in buffered HF with H₂O₂. Clusters and etchants are crossed systematically, so this needn't be a workable etch, and one step's rate isn't a film's etch rate.", "cluster_smiles": "O[SiH:1]1[SiH]2[SiH2][SiH]3[SiH2][SiH]([SiH2]2)[SiH2][SiH:2]1[SiH2]3", "etchant_smiles": "[OH:3][OH:4].[F-]", "numbered_atoms": "1 is the centre, 2 leaves it, and 3 or an atom like it attacks, and parts from 4. Protons on N, O, S and halogens are free to move, so the names are of the starting forms.", "total_charge": -1, "method": {"search": "A learned potential (OrbMol-v2), with a correction for the solvent that we fitted to DFT, searched at random for the complexes, intermediates and saddles, with protons passing directly or by way of the other molecules. It kept only paths on which the named etchant breaks the named bond, though a water may bind the centre too, and which leave the cluster's other bonds whole. So an attack by another of the molecules, on another bond or on a capping group may be faster. Most of that search ran on a quicker network that we taught to copy the potential, which then refined the lowest. All structures are closed shells, so no path by way of radicals, or of the solid's own electrons and holes, was searched.", "structures_and_vibrations": "B3LYP-D4 in PySCF, in a C-PCM continuum of water with SMD's radii (but at least 2 Å for metals), then converged the lowest candidates, followed each saddle downhill to both its ends by relaxations in short steps, and gave the vibrations, by differences of its forces. Its basis is def2-SVP on H to F, and def2-TZVP on heavier atoms without the main groups' f functions, with diffuse functions on N, chalcogens and halogens. Every structure, vibration and energy here is from DFT or beyond. ", "energies": "Final energies are single points by PySCF, in the def2-TZVPD basis with density fitting, in SMD's continuum of water at 25 °C, with SMD18's radii for Br and I and at least 2 Å for each metal. Elements past Kr have def2's scalar-relativistic core potentials, and there is no other relativity, no spin–orbit coupling and no counterpoise correction. The second continuum is C-PCM, with 1.2 times the van der Waals radii (1.32 Å for H, and at least 2.4 Å for metals) and no surface tensions. The values in a vacuum are on the same structures. There most ions with two or more negative charges don't bind their last electrons, which only the basis holds in. CCSD(T) is a composite estimate of its basis limit in a vacuum, with ωB97M-V's solvation energy added: Hartree–Fock in quadruple zeta, MP2's correlation extrapolated from triple and quadruple zeta (both by PySCF), and Psi4's DLPNO-CCSD(T) less its local MP2 in triple zeta, with its normal cut-offs, but for a tight one on pairs and looser ones on triples. The bases are jun-cc-pV(n+d)Z for H, B to F and Al to Cl, cc-pwCVnZ for the d block, and aug-cc-pwCVnZ less its highest diffuse shell for the heavier p block, with core potentials from Cu on. The d block's outer cores and the heavier p block's d shells are correlated, and other cores are frozen. On 14 small reactions of ours, the local approximation was 0.014 eV (0.6% of their mean size) from canonical CCSD(T) on average, and at most 0.04 eV (3%), and bound every complex a little too weakly.", "charges_and_bond_orders": "Charges, Wiberg's bond orders (both in intrinsic atomic orbitals) and frontier levels are ωB97M-V's in SMD. Atoms are numbered by their lines in that point's own structure, and angles are in degrees.", "free_energies": "A free energy adds to each method's energy the zero-point and thermal terms of a rigid rotor and harmonic oscillator, with Grimme's free-rotor entropy for soft modes, at 1 mol/L. Each state is the lowest arrangement that was found for it, with no symmetry number or entropy of conformers, so values are for one bond. Changes of conformer and of hydrogen bonds, the moves of protons away from an intermediate's centre or within the reactants' and products' complexes, and a metal's uptake of water are all taken to be fast.", "barriers_and_rates": "The barrier is the largest rise in free energy along the path, from the separate reactants, their complex, or any intermediate that is reached before that rise's top. B3LYP-D4, with estimated thermal terms, judges which minima off the path are so reached. But where such a minimum seemed deep enough to raise the barrier, and its way in lay within about 30 kJ/mol of that top, ωB97M-V at 25 °C settles it for all methods. Every method's barrier is along the path that is lowest by ωB97M-V, which needn't be its own lowest. Rates are Eyring's, with no tunnelling or recrossing. The continuum is that of pure water at 25 °C at every temperature, which is a rough stand-in for a hot or concentrated bath, and its own entropy is counted in the energy. Bringing molecules together costs a gas's entropy here, so a barrier from the separate reactants probably grows too fast with temperature, by roughly 15 kJ/mol in 100 K, and these rates give no reliable activation energy."}, "known_errors": "These calculations missed their check against measurements, in every method. On 31 measured rates of molecules in water, ωB97M-V's barriers are 13 kJ/mol (17%) off on average, which is over a hundredfold in rate. It orders 49 of 53 clearly different pairs of molecules' rates rightly, but its differences are about as far off as the measured ones are large. Against 19 etch rates of Si, Ge and their compounds, each taken as one site's barrier, it's 27 kJ/mol (30%) off, and orders only 16 of 21 clear pairs rightly, so it doesn't predict selectivities. Its 22 activation energies are 30 kJ/mol (51%) too low on average. No molecule tested an oxidation, fluoride's attack on Si, or any bond of Si or Ge but Si–O, and nothing tested HfO₂, ZrO₂, a low-k film or any III–V compound but AlN. For Si–Si and Si–H bonds, ωB97M-V's barriers are 4 kJ/mol (5%) off on average against five etch rates of silicon, in baths with no oxidant. In our oxidations by peroxides, ωB97M-V is on average 14 kJ/mol (about 12% of the barrier) above CCSD(T) at 100 highest saddles whose O–O is over 1.7 Å, by up to 49, but on average level with it at 292 shorter ones. So a barrier with a long O–O is probably too high, and its choice between two mechanisms with unlike O–O lengths is unreliable. The products' complex is the lowest oxidised form that was found, which may lie further steps beyond the last saddle. In our own tests, three new searches in place of the one, with an earlier and less thorough way of following them up, moved 102 barriers by 4 kJ/mol (6%) on average, 13 of them by over 10, and by at most 26. Converging and vibrating the structures again in a triple-zeta basis on every atom moved 21 smaller cases' barriers by 1.2 kJ/mol (1.4%) on average, and by at most 4. The forces leave out the grid's response. Adding it, on a finer grid, moved 34 structures' free energies by 0.3 kJ/mol on average (0.4% of a typical barrier), and by at most 3.", "separate_reactants": {"about": "The zero of every level is the cluster alone at 1 mol/L, and the etchant together with its waters at 1 mol/L, each in the continuum. That leaves out the coming together of F⁻ and H₂O₂ from a dilute bath, whose free energy is −6 kJ/mol by ωB97M-V at 1 mol/L, from three waters round each. The etchant's waters are arranged as in a further search, for forms with fewer hydrogen bonds, whose softer vibrations lower the free energy. ", "cluster": {"centre": "Si2", "centre's_charge": 0.74, "centre's_neighbours": [{"atoms": "Si2–Si10", "group": "SiH(Si)(Si), which leaves", "length_ang": 2.351, "bond_order": 0.94, "charge": -0.02}, {"atoms": "Si2–O1", "group": "OH", "length_ang": 1.675, "bond_order": 0.75, "charge": -0.9, "hydrogen_bonds_accepted": 0, "angle_from_the_leaving_atom": 111}, {"atoms": "Si2–Si3", "group": "SiH(Si)(Si)", "length_ang": 2.344, "bond_order": 0.97, "charge": 0.01, "angle_from_the_leaving_atom": 110}, {"atoms": "Si2–H13", "group": "H", "length_ang": 1.492, "bond_order": 0.9, "charge": -0.15, "angle_from_the_leaving_atom": 109}], "highest_filled_eV": -9.195, "lowest_empty_eV": 0.374}, "etchant_with_its_waters": {"molecules": "H₂O₂ + F⁻ + 3 H₂O", "highest_filled_eV": -10.671, "imaginary_modes_counted_as_real_per_cm": ["10i"]}}, "mechanism": "oxidation in several steps", "lowest_path_found": [{"point": "the reactants' complex", "molecules": "Si₁₀H₁₆O + H₂O₂ + F⁻ + 3 H₂O", "free_energy_at_25_C_kJ_per_mol": {"ωB97M-V": 22.1, "PBE0-D3(BJ)": 19.2, "r²SCAN-D4": 14.7, "LC-ωPBE-D3(BJ)": 26.7, "ωB97M-V in C-PCM": 23.6}, "energy_without_thermal_terms_by_ωB97M-V_kJ_per_mol": -59.8, "centre": "Si2", "centre's_charge": 0.73, "centre's_neighbours": [{"atoms": "Si2–Si10", "group": "SiH(Si)(Si), which leaves", "length_ang": 2.353, "bond_order": 0.94, "charge": -0.03}, {"atoms": "Si2–O1", "group": "OH", "length_ang": 1.662, "bond_order": 0.76, "charge": -0.89, "hydrogen_bonds_accepted": 1, "angle_from_the_leaving_atom": 114}, {"atoms": "Si2–Si3", "group": "SiH(Si)(Si)", "length_ang": 2.345, "bond_order": 0.97, "charge": 0.01, "angle_from_the_leaving_atom": 110}, {"atoms": "Si2–H19", "group": "H", "length_ang": 1.493, "bond_order": 0.9, "charge": -0.15, "angle_from_the_leaving_atom": 107}]}, {"point": "saddle 1", "what": "Between the two ends of its descents, Si2–O12 forms, H34 moves from O12 to O15 and H36 moves from O15 to F14.", "unstable_mode_per_cm": "474i", "that_mode_mostly_changes": ["O12–H34", "O15–H34"], "free_energy_at_25_C_kJ_per_mol": {"ωB97M-V": 75.8, "r²SCAN-D4": 62.1, "LC-ωPBE-D3(BJ)": 82.8}, "energy_without_thermal_terms_by_ωB97M-V_kJ_per_mol": -3.0, "centre": "Si2", "centre's_charge": 0.78, "centre's_neighbours": [{"atoms": "Si2–Si10", "group": "SiH(Si)(Si), which leaves", "length_ang": 2.359, "bond_order": 0.93, "charge": 0.0}, {"atoms": "Si2–O1", "group": "OH", "length_ang": 1.755, "bond_order": 0.58, "charge": -0.94, "hydrogen_bonds_accepted": 0, "angle_from_the_leaving_atom": 100}, {"atoms": "Si2–Si3", "group": "SiH(Si)(Si)", "length_ang": 2.371, "bond_order": 0.9, "charge": -0.02, "angle_from_the_leaving_atom": 110}, {"atoms": "Si2–O12", "group": "O(O)", "length_ang": 2.087, "bond_order": 0.3, "charge": -0.48, "hydrogen_bonds_accepted": 1, "angle_from_the_leaving_atom": 86}, {"atoms": "Si2–H19", "group": "H", "length_ang": 1.482, "bond_order": 0.9, "charge": -0.16, "angle_from_the_leaving_atom": 122}], "other_changing_bonds": [{"atoms": "O12–H34", "length_ang": 1.294, "bond_order": 0.35}, {"atoms": "F14–H36", "length_ang": 1.322, "bond_order": 0.27}, {"atoms": "O15–H34", "length_ang": 1.141, "bond_order": 0.5}, {"atoms": "O15–H36", "length_ang": 1.077, "bond_order": 0.57}]}, {"point": "intermediate 1", "what": "an adduct", "molecules": "Si₁₀H₁₇O₃⁻ + HF + 3 H₂O", "free_energy_at_25_C_kJ_per_mol": {"ωB97M-V": 64.8, "PBE0-D3(BJ)": 63.3, "r²SCAN-D4": 50.2, "LC-ωPBE-D3(BJ)": 78.2, "ωB97M-V in C-PCM": 56.5}, "energy_without_thermal_terms_by_ωB97M-V_kJ_per_mol": -20.5, "centre": "Si2", "centre's_charge": 0.86, "centre's_neighbours": [{"atoms": "Si2–Si10", "group": "SiH(Si)(Si), which leaves", "length_ang": 2.386, "bond_order": 0.86, "charge": -0.03}, {"atoms": "Si2–O1", "group": "OH", "length_ang": 1.73, "bond_order": 0.63, "charge": -0.86, "hydrogen_bonds_accepted": 1, "angle_from_the_leaving_atom": 130}, {"atoms": "Si2–Si3", "group": "SiH(Si)(Si)", "length_ang": 2.364, "bond_order": 0.89, "charge": -0.02, "angle_from_the_leaving_atom": 109}, {"atoms": "Si2–O12", "group": "O(O)", "length_ang": 1.835, "bond_order": 0.46, "charge": -0.55, "hydrogen_bonds_accepted": 1, "angle_from_the_leaving_atom": 85}, {"atoms": "Si2–H19", "group": "H", "length_ang": 1.558, "bond_order": 0.74, "charge": -0.28, "angle_from_the_leaving_atom": 90}]}, {"point": "saddle 2", "what": "Between the two ends of its descents, Si10–O12 forms, Si2–Si10 breaks, O12–O13 breaks, H18 moves from F14 to O1 and H40 moves from O1 to O13.", "unstable_mode_per_cm": "362i", "that_mode_mostly_changes": ["O12–O13", "Si10–O12"], "free_energy_at_25_C_kJ_per_mol": {"ωB97M-V": 73.9, "PBE0-D3(BJ)": 62.1, "r²SCAN-D4": 33.9, "LC-ωPBE-D3(BJ)": 98.9, "ωB97M-V in C-PCM": 60.9}, "energy_without_thermal_terms_by_ωB97M-V_kJ_per_mol": 5.7, "centre": "Si2", "centre's_charge": 0.93, "centre's_neighbours": [{"atoms": "Si2–Si10", "group": "SiH(Si)(Si), which leaves", "length_ang": 2.506, "bond_order": 0.65, "charge": -0.02}, {"atoms": "Si2–O1", "group": "OH", "length_ang": 1.789, "bond_order": 0.51, "charge": -0.82, "hydrogen_bonds_accepted": 1, "angle_from_the_leaving_atom": 159}, {"atoms": "Si2–Si3", "group": "SiH(Si)(Si)", "length_ang": 2.355, "bond_order": 0.91, "charge": -0.03, "angle_from_the_leaving_atom": 101}, {"atoms": "Si2–O12", "group": "O(O)", "length_ang": 1.726, "bond_order": 0.64, "charge": -0.58, "hydrogen_bonds_accepted": 0, "angle_from_the_leaving_atom": 70}, {"atoms": "Si2–H19", "group": "H", "length_ang": 1.501, "bond_order": 0.84, "charge": -0.2, "angle_from_the_leaving_atom": 90}], "other_changing_bonds": [{"atoms": "O1–H18", "length_ang": 1.282, "bond_order": 0.35}, {"atoms": "Si10–O12", "length_ang": 2.522, "bond_order": 0.14}, {"atoms": "O12–O13", "length_ang": 1.599, "bond_order": 0.83}, {"atoms": "F14–H18", "length_ang": 1.08, "bond_order": 0.47}]}, {"point": "the products' complex", "molecules": "Si₁₀H₁₆O₂ + F⁻ + 4 H₂O", "free_energy_at_25_C_kJ_per_mol": {"ωB97M-V": -472.7, "PBE0-D3(BJ)": -453.1, "r²SCAN-D4": -470.9, "LC-ωPBE-D3(BJ)": -458.7, "ωB97M-V in C-PCM": -478.0}, "energy_without_thermal_terms_by_ωB97M-V_kJ_per_mol": -557.2, "centre": "Si2", "centre's_charge": 1.25, "centre's_neighbours": [{"atoms": "Si2–Si10", "group": "SiH(O)(Si)(Si), which leaves", "length_ang": 3.208, "bond_order": 0, "charge": 0.7}, {"atoms": "Si2–O1", "group": "OH", "length_ang": 1.635, "bond_order": 0.81, "charge": -0.91, "hydrogen_bonds_accepted": 1}, {"atoms": "Si2–Si3", "group": "SiH(Si)(Si)", "length_ang": 2.349, "bond_order": 0.9, "charge": -0.06}, {"atoms": "Si2–O13", "group": "O(Si)", "length_ang": 1.643, "bond_order": 0.71, "charge": -1.01, "hydrogen_bonds_accepted": 0}, {"atoms": "Si2–H19", "group": "H", "length_ang": 1.485, "bond_order": 0.87, "charge": -0.19}], "imaginary_modes_counted_as_real_per_cm": ["18i"]}], "barrier": {"at_25_C_kJ_per_mol": {"ωB97M-V": 75.8, "LC-ωPBE-D3(BJ)": 98.9}, "range_over_the_methods_kJ_per_mol": 36.8, "that_range_as_percent_of_ωB97M-V's_barrier": 49, "by_ωB97M-V_it_runs": "from the separate reactants to saddle 1", "its_parts_by_ωB97M-V_kJ_per_mol": {"energy_in_a_vacuum": -85.1, "the_continuum": 82.1, "zero_point_energy": 5.4, "thermal_enthalpy": -8.9, "minus_T_times_entropy": 82.3}, "the_same_rise_by_the_structures'_B3LYP-D4_kJ_per_mol": 79.8}, "rates": [{"celsius": 25, "barrier_by_ωB97M-V_kJ_per_mol": 75.8, "log10_of_the_rate_per_second_with_1_mol_per_L_of_etchant_with_its_parts_together": {"ωB97M-V": -0.5, "PBE0-D3(BJ)": -0.6, "r²SCAN-D4": 1.9, "LC-ωPBE-D3(BJ)": -4.5, "ωB97M-V in C-PCM": 0.7}}, {"celsius": 80, "barrier_by_ωB97M-V_kJ_per_mol": 90.1, "log10_of_the_rate_per_second_with_1_mol_per_L_of_etchant_with_its_parts_together": {"ωB97M-V": -0.5, "PBE0-D3(BJ)": -0.6, "r²SCAN-D4": 1.6, "LC-ωPBE-D3(BJ)": -3.7, "ωB97M-V in C-PCM": 0.5}}], "net_reaction": {"about": "That bond's reaction with the neutral reagent, between separate molecules in the continuum with no explicit water, each at 1 mol/L but for water, which is pure. The path's own products may differ from these, as by taking up water. Against eight measured equilibria, ωB97M-V's net reactions are 28 kJ/mol (109%) too favourable for the four in which HF replaces a borate's OH, and 6 (47%) off on average for the rest.", "smiles": "OO + O[SiH]1[SiH]2[SiH2][SiH]3[SiH2][SiH]([SiH2]2)[SiH2][SiH]1[SiH2]3 >> O + O[SiH]1O[SiH]2[SiH2][SiH]3[SiH2][SiH]([SiH2]2)[SiH2][SiH]1[SiH2]3", "free_energy_at_25_C_kJ_per_mol": {"ωB97M-V": -499.3, "PBE0-D3(BJ)": -472.2, "r²SCAN-D4": -487.7, "LC-ωPBE-D3(BJ)": -487.4, "CCSD(T)": -504.1, "ωB97M-V in C-PCM": -501.4}, "energy_without_thermal_terms_by_ωB97M-V_kJ_per_mol": -515.8}, "other_saddles_or_held_points": {"about": "These are the structures' own B3LYP-D4 energies, with no thermal terms, above the reactants' complex. None is on the paths above.", "list": [{"between": ["intermediate 1", "an adduct"], "is_a_saddle": true, "energy_kJ_per_mol": 70.5, "changing_bonds_ang": ["O–H 1.29", "F–H 1.24", "O–H 1.14", "O–H 1.12"]}]}, "starts_in_the_search": 8479, "series": ["A bond on an edge of a ten-atom cage cut from silicon and capped with H, as on a (100) face, in which what changes is the centre's groups", "SiH(OH)–Si on an edge of a ten-atom cage cut from silicon and capped with H, as on a (100) face with each etchant"], "structures_ang": {"the separate cluster": ["O -1.976 -3.058 0.695", "Si -0.884 -2.355 -0.363", "Si 1.015 -1.841 0.912", "Si 2.613 -0.806 -0.463", "Si 1.733 1.164 -1.385", "Si 1.101 2.618 0.346", "Si -0.516 1.591 1.704", "Si 0.389 -0.368 2.629", "Si -2.395 1.059 0.401", "Si -1.772 -0.402 -1.326", "Si -0.151 0.630 -2.676", "H -2.850 -3.300 0.350", "H -0.534 -3.320 -1.445", "H 1.585 -3.091 1.494", "H 3.022 -1.736 -1.552", "H 3.824 -0.490 0.345", "H 2.763 1.818 -2.243", "H 0.550 3.876 -0.231", "H 2.293 2.974 1.164", "H -0.912 2.523 2.800", "H 1.577 -0.027 3.460", "H -0.615 -1.022 3.514", "H -2.979 2.306 -0.166", "H -3.434 0.418 1.254", "H -2.968 -0.747 -2.151", "H -0.719 1.867 -3.280", "H 0.240 -0.282 -3.787"], "the reactants' complex": ["O 1.676 -0.688 -1.501", "Si 0.312 -1.313 -0.784", "Si 0.891 -2.050 1.366", "Si -0.945 -3.215 2.254", "Si -2.804 -1.790 2.376", "Si -2.273 0.005 3.793", "Si -0.454 1.202 2.912", "Si 1.393 -0.240 2.772", "Si -1.114 2.007 0.809", "Si -1.484 0.202 -0.644", "Si -3.312 -0.993 0.227", "O 3.438 1.119 -0.632", "O 2.527 2.153 -0.208", "F 1.496 0.453 -3.747", "O 4.085 1.201 -3.445", "O -0.774 -0.511 -4.686", "O 1.220 2.743 -2.496", "H 1.589 -0.273 -2.420", "H -0.176 -2.481 -1.575", "H 2.067 -2.965 1.279", "H -1.258 -4.392 1.396", "H -0.608 -3.719 3.615", "H -3.974 -2.536 2.925", "H -3.449 0.909 3.929", "H -1.938 -0.515 5.148", "H -0.132 2.346 3.815", "H 1.697 -0.755 4.138", "H 2.597 0.485 2.286", "H -2.403 2.739 0.978", "H -0.124 2.969 0.261", "H -1.842 0.712 -2.001", "H -3.649 -2.140 -0.661", "H -4.507 -0.105 0.294", "H 2.823 0.360 -0.834", "H 1.250 1.895 -3.012", "H 4.027 1.295 -2.474", "H 3.177 0.908 -3.683", "H 0.072 -0.134 -4.335", "H -1.454 -0.191 -4.075", "H 2.054 2.406 -1.053", "H 0.282 2.894 -2.305"], "saddle 1": ["O 1.735 -2.678 1.448", "Si 1.367 -1.050 0.905", "Si -0.819 -0.817 1.793", "Si -1.969 -2.833 1.425", "Si -2.069 -3.304 -0.876", "Si -3.258 -1.581 -1.936", "Si -2.140 0.452 -1.584", "Si -2.099 0.839 0.729", "Si -0.006 0.250 -2.539", "Si 1.238 -1.395 -1.425", "Si 0.089 -3.412 -1.802", "O 1.090 0.975 0.487", "O 2.301 1.501 -0.125", "F 0.407 4.547 1.414", "O 1.015 2.454 2.415", "O 3.740 2.273 2.137", "O 1.313 3.862 -0.913", "H 1.155 -3.407 1.185", "H 2.595 -0.533 1.553", "H -0.806 -0.563 3.267", "H -1.286 -3.961 2.123", "H -3.357 -2.760 1.964", "H -2.776 -4.603 -1.088", "H -3.366 -1.866 -3.396", "H -4.644 -1.513 -1.392", "H -2.898 1.544 -2.266", "H -1.621 2.215 1.024", "H -3.510 0.765 1.215", "H 0.677 1.569 -2.581", "H -0.210 -0.165 -3.960", "H 2.580 -1.529 -2.072", "H 0.816 -4.560 -1.185", "H -0.032 -3.707 -3.259", "H 0.994 1.729 1.534", "H 1.968 2.368 -0.500", "H 0.730 3.408 2.004", "H 1.984 2.519 2.598", "H 4.203 3.108 1.969", "H 3.393 1.992 1.257", "H 0.559 3.693 -1.498", "H 0.917 4.175 -0.049"], "intermediate 1": ["O 1.626 2.347 0.962", "Si 0.443 1.311 0.240", "Si -1.848 1.542 0.777", "Si -2.832 -0.464 1.493", "Si -2.586 -2.116 -0.159", "Si -3.627 -1.382 -2.131", "Si -2.616 0.604 -2.868", "Si -2.945 2.210 -1.187", "Si -0.343 0.159 -3.260", "Si 0.710 -0.515 -1.272", "Si -0.327 -2.527 -0.653", "O 0.800 0.071 1.544", "O 0.593 0.541 2.919", "F 3.164 0.739 3.888", "O 4.583 -0.653 0.366", "O 2.658 -1.870 1.821", "O 3.985 1.540 1.819", "H 1.715 3.172 0.463", "H 0.350 2.291 -0.967", "H -2.109 2.591 1.813", "H -4.292 -0.299 1.760", "H -2.218 -0.945 2.763", "H -3.243 -3.382 0.289", "H -3.517 -2.436 -3.181", "H -5.081 -1.151 -1.889", "H -3.274 1.045 -4.135", "H -2.442 3.536 -1.648", "H -4.416 2.358 -0.983", "H -0.269 -0.908 -4.302", "H 0.313 1.366 -3.838", "H 2.145 -0.796 -1.599", "H 0.328 -3.158 0.528", "H -0.274 -3.535 -1.754", "H 3.122 1.866 1.425", "H 1.513 0.631 3.258", "H 3.900 -1.204 0.832", "H 4.240 -0.550 -0.536", "H 2.273 -2.695 1.491", "H 1.947 -1.187 1.702", "H 3.588 1.085 2.961", "H 4.261 0.769 1.250"], "saddle 2": ["O 0.579 1.971 2.166", "Si 0.504 1.059 0.628", "Si -1.739 1.493 0.060", "Si -3.035 -0.460 0.216", "Si -2.442 -2.035 -1.418", "Si -2.690 -1.064 -3.541", "Si -1.310 0.826 -3.716", "Si -2.000 2.374 -2.099", "Si 0.917 0.263 -3.243", "Si 1.084 -0.673 -1.088", "Si -0.189 -2.636 -1.166", "O 0.788 -0.454 1.408", "O 0.641 -0.486 3.000", "F 2.480 3.307 2.585", "O 4.288 1.335 2.138", "O 3.274 -0.804 3.503", "O -0.858 -2.791 3.164", "H 1.600 2.711 2.395", "H 1.450 2.024 -0.026", "H -2.347 2.487 1.000", "H -4.480 -0.120 0.062", "H -2.879 -1.069 1.569", "H -3.339 -3.225 -1.315", "H -2.330 -2.060 -4.591", "H -4.109 -0.671 -3.773", "H -1.441 1.419 -5.080", "H -1.209 3.631 -2.235", "H -3.431 2.734 -2.320", "H 1.423 -0.666 -4.297", "H 1.736 1.508 -3.349", "H 2.522 -1.081 -0.967", "H -0.029 -3.434 0.083", "H 0.181 -3.536 -2.300", "H -0.318 -1.965 3.112", "H 1.600 -0.643 3.228", "H 5.169 1.614 2.427", "H 3.703 2.107 2.311", "H 3.685 -0.048 3.011", "H 3.602 -1.600 3.059", "H 0.490 1.334 2.911", "H -1.541 -2.674 2.487"], "the products' complex": ["O -1.966 -1.741 1.331", "Si -0.396 -1.747 0.873", "Si 0.994 -0.471 2.272", "Si 3.202 -1.207 1.966", "Si 4.038 -0.635 -0.152", "Si 4.016 1.706 -0.328", "Si 1.802 2.477 -0.212", "Si 0.850 1.833 1.838", "Si 0.662 1.637 -2.084", "Si 0.600 -0.707 -1.994", "Si 2.790 -1.567 -1.912", "O -2.942 1.792 -0.022", "O -0.256 -1.156 -0.655", "F -3.129 0.309 2.090", "O -3.429 0.151 -2.138", "O -5.458 -0.675 1.200", "O -3.898 -2.170 -0.695", "H -2.418 -0.881 1.664", "H 0.020 -3.172 0.848", "H 0.617 -0.710 3.697", "H 3.261 -2.684 2.153", "H 4.088 -0.587 2.991", "H 5.443 -1.128 -0.255", "H 4.824 2.293 0.777", "H 4.627 2.131 -1.618", "H 1.796 3.969 -0.268", "H -0.570 2.277 1.890", "H 1.584 2.558 2.914", "H 1.400 2.053 -3.310", "H -0.715 2.199 -2.159", "H -0.106 -1.255 -3.186", "H 3.462 -1.227 -3.197", "H 2.758 -3.051 -1.785", "H -2.977 1.249 0.816", "H -3.179 0.774 -1.407", "H -2.679 0.156 -2.750", "H -3.705 -1.393 -1.271", "H -2.088 2.249 0.002", "H -4.650 -0.266 1.594", "H -5.084 -1.250 0.499", "H -3.193 -2.135 -0.014"]}, "run_times": ["search by a learned potential (OrbMol-v2) plus a model of solvation (41 atoms): 1,087 s on 32 vCPUs (AMD EPYC).", "convergence of saddles, with the descents to their ends, by B3LYP-D4 in C-PCM water, in PySCF, 5 runs (41 atoms): 2,013 to 5,261 s each on 32 vCPUs (AMD EPYC, Intel Xeon).", "relaxation of the lowest candidates by B3LYP-D4 in C-PCM water, in PySCF, 3 runs (41 atoms): 1,373 to 2,084 s each on 32 vCPUs (AMD EPYC, Intel Xeon).", "vibrations by B3LYP-D4 in C-PCM water, in PySCF, 17 runs (27 to 41 atoms): 805 to 2,156 s each on 32 vCPUs (AMD EPYC, Intel Xeon).", "def2-TZVPD single points in PySCF, in four functionals in SMD water, and in ωB97M-V also in C-PCM and a vacuum, 7 runs (41 atoms): 1,330 to 2,079 s each on 16 vCPUs (AMD EPYC, Intel Xeon).", "search by a learned potential (OrbMol-v2) plus a model of solvation, 3 runs (14 to 28 atoms): 56 to 355 s each on 16 vCPUs (AMD EPYC).", "relaxation of the lowest candidates by B3LYP-D4 in C-PCM water, in PySCF, 2 runs (27 to 28 atoms): 231 to 322 s each on 16 vCPUs (AMD EPYC).", "relaxation of the lowest candidates by B3LYP-D4 in C-PCM water, in PySCF, 3 runs (3 to 14 atoms): 17 to 152 s each on 4 vCPUs (AMD EPYC).", "vibrations by B3LYP-D4 in C-PCM water, in PySCF, 3 runs (3 to 14 atoms): 7 to 247 s each on 4 vCPUs (AMD EPYC).", "search by a learned potential (OrbMol-v2) plus a model of solvation, 2 runs (3 to 4 atoms): 10 to 60 s each on 4 vCPUs (AMD EPYC).", "def2-TZVPD single points in PySCF, in four functionals in SMD water, and in ωB97M-V also in C-PCM and a vacuum, 2 runs (27 to 28 atoms): 626 to 688 s each on 8 vCPUs (AMD EPYC).", "def2-TZVPD single points in PySCF, in four functionals in SMD water, and in ωB97M-V also in C-PCM and a vacuum, 3 runs (3 to 14 atoms): 18 to 172 s each on 4 vCPUs (AMD EPYC)."]}